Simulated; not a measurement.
{"formula": "GeSiO4", "space_group": "I-4", "property": "piezoelectric response", "method": {"name": "r²SCAN, from the Berry phases and stresses of strained cells, the Born charges and the vibrations at Γ, at 0 K", "program": "dft", "known_error": "In our tests of r²SCAN on three crystals like wurtzite, d₃₃ was 2 to 20% from the measured one, and a soft crystal's coefficients, or those whose electrons' and atoms' parts largely cancel, can be much further off."}, "notes": ["The coefficients are the independent ones of one domain, in Voigt's notation, with x along a and y in the plane of a and b. e is for a held strain, and d for a free crystal.", "The remaining notes are on the crystal's structure and ground state.", "The gap in r²SCAN is typically 20 to 30% too narrow, by our tests."], "structure": {"cell": {"a": 4.965, "c": 7.439}, "sites": [["Ge", "2a", 0, 0, 0], ["Si", "2c", 0, 0.5, 0.25], ["O", "8g", 0.1288, 0.2606, 0.1294]], "relaxed_in": "r²SCAN", "starting_structure": "a calculated one from the Alexandria database"}, "values": {"largest_longitudinal_e_C_per_m2": 0.18, "largest_longitudinal_d_pC_per_N": 3.8, "largest_shear_d_pC_per_N": 13.2, "size_of_hydrostatic_d_pC_per_N": 0.0, "largest_longitudinal_g_mV_m_per_N": 96.2, "largest_thickness_coupling_k2_percent": 1.3, "largest_shear_thickness_coupling_k2_percent": 4.0, "largest_clamped_film_e31f_C_per_m2": 0.33, "largest_harvesting_figure_GPa": 2.7, "e_C_per_m2": {"e14": 0.07, "e15": -0.01, "e31": -0.12, "e36": 0.31}, "d_pC_per_N": {"d14": 3.3, "d15": -0.3, "d31": -1.1, "d36": 13.1}, "elastic_constants_GPa": {"C11": 72.8, "C12": -19.2, "C13": 22.0, "C33": 69.8, "C44": 22.4, "C66": 23.8, "C16": -1.0}}, "ground_state": {"method": "r²SCAN", "program": "dft", "energy_above_hull_meV_per_atom": 50, "magnetic_order": "none"}, "notes_on_the_results": {"notes": ["The longitudinal e is largest in size along (x, y, z) = (0.49, 0.65, 0.58), at +0.18 C/m². Of that, −0.27 comes from the electrons with the atoms held, and +0.45 from the atoms' shifts, to which the vibration at 976 cm⁻¹ (76% O and 23% Si, by kinetic energy) gives +0.23.", "A plate's most nearly longitudinal thickness vibration has a coupling k² of up to 1.3%, with the plate's normal along (x, y, z) = (0.55, 0.65, 0.52). Along it, the static permittivity with the cell held is 4.3, and the stiffness against stretching is 59 GPa. A shear thickness vibration's k² is up to 4.0%, with the normal along (x, y, z) = (0.04, 0.70, 0.71). Its motion is along (x, y, z) = (0.98, 0.13, −0.18), with an e of 0.19 C/m² in size and a stiffness at zero field of 23.0 GPa. The static permittivity along that normal is 4.4.", "In a film that its substrate holds in the plane, the transverse coefficient e₃₁,f, which is the charge on its faces for a stretch in the plane, is up to 0.33 C/m² in size, with the film's normal along c. With that normal, e₃₁,f is −0.33 C/m² for a stretch along (x, y, z) = (0.82, −0.57, 0.00), against +0.33 for one across that. Of the −0.33, +0.32 comes from the electrons with the atoms held, and −0.65 from the atoms' shifts, to which the vibration at 976 cm⁻¹ (76% O and 23% Si, by kinetic energy) gives −0.58. The harvesting figure e₃₁,f²/ε is up to 2.7 GPa, with the normal along c, where the film's relative permittivity is 4.6.", "In size, the largest longitudinal d is 3.8 pC/N, along (x, y, z) = (0.53, 0.62, 0.58). The largest voltage coefficient g of a plate with electrodes on its faces, which is d over the free crystal's permittivity, both along its normal, is 96.2 mV m/N, along (x, y, z) = (0.55, 0.63, 0.55). The largest shear coefficient of any cut is 13.2 pC/N in size, with the field along c, and the shear in the plane normal to the field. The crystal isn't polar, so an equal pressure on all sides gives no polarisation."]}, "run_times": {"this_property": ["r²SCAN DFPT Γ-point phonons, permittivity and Born charges with their ground state (6 atoms, 5×5×5 k-mesh, further k-points of its own for the field's response): 17 s on 4 vCPUs (Intel Xeon 6975P-C).", "r²SCAN single point with Berry-phase polarisation, 5 runs (6 atoms, 5×5×5 k-mesh): 7 to 15 s each on 4 vCPUs (AMD EPYC), summing to 56 s.", "Together these used 4.9 vCPU-minutes."]}}